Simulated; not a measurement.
{"property": "core-level binding energies and their shifts (XPS)", "surface": "β-Si₃N₄(0001) with 6.0 NH₂ and 6.0 NH per nm²", "species": "Hf(OiPr)4 (tetraisopropoxohafnium), adsorbed whole. Its Hf is bonded to 1 N of the surface. It accepts 2 hydrogen bonds.", "structure_from": "r²SCAN+rVV10 in our DFT code relaxed it, after a search with a learned potential. It's the lowest structure found in which the adsorbate stays whole, and its reactions, which may lead lower, weren't searched for. In that functional it lies at -1.47 eV from the clean slab and the free adsorbate.", "series": ["Core levels after adsorption of compounds of Hf on β-Si₃N₄(0001) with 6.0 NH₂ and 6.0 NH per nm², changing the ligands", "Core levels after adsorption of Hf(OiPr)4 on the metals, nitrides and oxides that meet in selective deposition, changing the surface"], "slab": "The slab was cut from the bulk crystal, with five atomic planes. Its lowest layers are held at the bulk's places, and their cut bonds are capped with H. Its top was annealed with the learned potential PET-MAD-S 1.6, and r²SCAN+rVV10 then chose among several forms. Here its cell has 45 Si, 69 N, 73 H, Hf, 12 C and 4 O in all, on 1.50 nm², which makes 0.67 of the added species per nm². The crystal's own narrow channels run straight through the slab, to its held back.", "definition": "A binding energy is the energy that takes one electron out of that atom's core shell, with the other electrons relaxed and the nuclei held, as in the main line of an X-ray photoelectron spectrum (XPS). It counts from the clean face's vacuum level, with the substrate's own lines held where they are on the clean face, as spectra are aligned in practice. A measured spectrum counts from the sample's Fermi level, and so lies several eV lower, so it's the distances between the lines here, the substrate's included, that compare with one. A shift is this line less the other, so that a positive one is a higher binding energy. Its initial-state part is the change in the depth of the shell's Kohn–Sham level without a hole, and its final-state part is the rest, which is negative where the hole is better screened. Satellites, multiplets and vibrations are left out.", "method": "Plane-wave PAW DFT in VASP 6.6.1, in r²SCAN, HSE06 and PBEsol, all on that one structure, with a cutoff of 450 eV, real-space projectors, Gaussian smearing of 0.05 eV, the Γ point, and the Coulomb kernel cut off across the vacuum. The PAW files are Si_GW, N_GW, H, Hf_sv_GW, C and O. Each energy is the difference of two self-consistent total energies, with and without the hole (ΔSCF). The hole is spherical and has no spin, and the rest of the core is frozen. The runs have no spin. The electron leaves the slab. Our own classical correction turns the thin slab, with a hole in every cell, into a thick solid with one hole. It treats the hole as a charge in a layered dielectric (after Komsa and Pasquarello, Phys. Rev. Lett. 110, 095505, 2013), whose permittivity is the slab's own answer to a field in r²SCAN. With a hole the bands' fillings are held, with few or no empty bands, so VASP's warnings of too few bands and of their order are expected. The energy is minimised until a step gains under 3 meV, or for at most 16 steps (twice, if those still gain over 30), in PBEsol from the ground state's orbitals, and then in each other functional from the last one's. That aims at the state which grows out of the ground state, though where the hole pulls an empty level down, electrons can drift into it. Charges are Bader's, from critic2, and count the hole's own. They're only a rough guide to a shift, since a hole makes its atom's basin swell, and the border between two atoms of one element moves easily. So a species' gain of Bader electrons overstates what the hole draws from the slab, most of all where its atom is bonded to the surface. A bond here is a distance within about 0.4 Å of the sum of two covalent radii.", "scale": "The calculation gives only differences, so each functional is made to match one measured line of each element, which no shift depends on: Hf 4f7/2 at 14.2 eV from the Fermi level in hafnium (as given by the X-Ray Data Booklet), with HSE06 made to match r²SCAN on HfCl4 gas instead; O 1s at 539.9 eV in H2O gas (as given by Ozaki et al., 2016); C 1s at 290.84 eV in CH4 gas (as given by Wang and Chong, 2025); N 1s at 405.52 eV in NH3 gas (as given by Jana and Herbert, 2023); Si 2p3/2 at 107.1 eV in SiH4 gas (our estimate from the 107.3 eV that Ozaki et al., 2016 give for Si 2p, which we take for the doublet's centre). ", "known_errors": "Our lab check was on OH, water and small molecules on oxides, half of them on TiO₂. r²SCAN missed 14 measured shifts between two lines of one element in one sample by 0.30 eV on average, or 11% of their mean size (HSE06 by 0.31 eV and PBEsol by 0.29 eV), and by 1.1 at most, and had the right sign in 14 of the 14 of 0.2 eV or more. It missed 4 distances between lines of unlike elements by 0.34 eV on average, or 0.16% (HSE06 by 0.26 eV and PBEsol by 0.53 eV), and by 0.5 at most. That met our own marks. It had no case like this one, with such a species on this sort of substrate, so these values' errors may be larger. A transition metal's own line in a compound is less sure: r²SCAN missed 6 measured shifts of Ti, Cr, Fe and Co between gases by 0.45 eV on average, or 18% (HSE06 by 0.30 eV). The scale of Hf is set in a metallic crystal, and carries over to other materials less well. On such scales r²SCAN's binding energies of gases were off from measurements by -0.1 to +0.1 eV for Sn, -1.2 to -0.3 eV for Ti, -1.1 to -0.3 eV for Cr, +0.3 to +0.4 eV for Fe and +0.2 to +0.9 eV for Co (at most 0.3%), and no other element was tested. A distance between such a line and another element's has that error too, and shifts between like compounds should be surer. On the molecules by which we chose the PAW files, r²SCAN's shifts differed on average from those of all-electron PySCF, whose whole core relaxes, by 0.04 eV for Hf (2%; 3 molecules; 0.25 eV in the final-state part alone), 0.03 eV for O (2%; 8 molecules; 0.05 eV in the final-state part alone), 0.05 eV for C (1%; 10 molecules; 0.03 eV in the final-state part alone), 0.04 eV for N (1%; 8 molecules; 0.02 eV in the final-state part alone) and 0.18 eV for Si (7%; 6 molecules; 0.11 eV in the final-state part alone). In tests on a few insulators and semiconductors, a line moved by 0.03 eV on average and 0.16 at most with the holes twice as far apart, at the same coverage (21 holes, in PBEsol); by 0.03 eV on average and 0.10 at most with a thicker slab (9 holes, in PBEsol); by 0.01 eV on average and 0.08 at most with a finer k-mesh (15 holes, in PBEsol); by 0.03 eV on average and 0.13 at most with a cutoff of 600 eV and exact projectors (9 holes, in r²SCAN). Between our thin slabs of one compound, the distance of the substrate's own lines from each other varies by up to about 0.4 eV (0.7 in SrTiO₃). No shift of a surface species from a free molecule was checked against measurements, and such a one also has the error of the face's vacuum level. The lines are for this coverage, and include the field of the species in the other cells. In three PBEsol tests outside metals, a quarter of the coverage moved a line by 0.14 to 0.37 eV, or 14 to 27% of the species' change to the vacuum level. A line also depends on its structure: bonds 0.02 Å shorter moved one molecule's Hf 4f by 0.22 eV.", "substrate": {"about": "Its own lines are of a hole on one atom near the clean slab's middle, which is only 4 Å under its outermost atoms, moved by their initial-state shifts to the mean of that element's atoms there.", "binding_energy_eV": {"Si 2p3/2": {"r²SCAN": 104.67, "HSE06": 104.68, "PBEsol": 104.55}, "N 1s": {"r²SCAN": 400.42, "HSE06": 400.44, "PBEsol": 400.55}}, "standard_deviation_of_those_atoms'_levels_in_r²SCAN_eV": {"Si": 0.05, "N": 0.1}, "electronic_permittivity_in_the_slab's_middle_in_r²SCAN": 4.0, "change_of_the_vacuum_level_from_the_clean_face's_in_r²SCAN_eV": 0.23}, "lines": [{"line": "Hf 4f7/2", "atom": "Hf1", "which_is": "Hf in Hf(OiPr)4, bonded to 4 O, and to N of the surface", "atoms_like_it_with_itself": 1, "bond_lengths_ang": {"O": [1.94, 1.97, 1.98, 1.98], "surface N": [2.4]}, "height_over_the_clean_face's_outermost_heavy_atom_ang": 2.4, "binding_energy_eV": {"r²SCAN": 20.06, "HSE06": 20.05, "PBEsol": 19.73}, "shifts": [{"from": "free Hf(OiPr)4's Hf bonded to 4 O", "eV": {"r²SCAN": -1.15, "HSE06": -1.17, "PBEsol": -1.17}, "initial-state_part_in_r²SCAN_eV": -0.28, "final-state_part_in_r²SCAN_eV": -0.87}], "in_r²SCAN": {"bader_charge_without_and_with_the_hole_e": [2.58, 2.71], "species'_gain_of_bader_electrons_with_the_hole": 0.14, "correction_for_the_hole's_images_already_included_eV": 2.58}}, {"line": "O 1s", "atom": "O2", "which_is": "O in Hf(OiPr)4, bonded to C and Hf", "atoms_like_it_with_itself": 4, "bond_lengths_ang": {"C": [1.41], "Hf": [1.98]}, "hydrogen_bonds": ["accepted from N, 2.19 Å from the H"], "height_over_the_clean_face's_outermost_heavy_atom_ang": 2.1, "binding_energy_eV": {"r²SCAN": 534.94, "HSE06": 534.9, "PBEsol": 535.06}, "shifts": [{"from": "free Hf(OiPr)4's O bonded to C and Hf", "eV": {"r²SCAN": -1.46, "HSE06": -1.48, "PBEsol": -1.47}, "initial-state_part_in_r²SCAN_eV": -0.61, "final-state_part_in_r²SCAN_eV": -0.85}], "in_r²SCAN": {"bader_charge_without_and_with_the_hole_e": [-1.24, -0.72], "species'_gain_of_bader_electrons_with_the_hole": 0.08, "range_of_the_like_atoms'_initial-state_shifts_from_this_one_eV": [-0.04, 0.16], "correction_for_the_hole's_images_already_included_eV": 2.54}}, {"line": "C 1s", "atom": "C3", "which_is": "C in Hf(OiPr)4, bonded to H, O and 2 C", "atoms_like_it_with_itself": 4, "bond_lengths_ang": {"H": [1.1], "O": [1.41], "C": [1.52, 1.52]}, "height_over_the_clean_face's_outermost_heavy_atom_ang": 3.5, "binding_energy_eV": {"r²SCAN": 290.48, "HSE06": 290.51, "PBEsol": 290.5}, "shifts": [{"from": "free Hf(OiPr)4's C bonded to H, O and 2 C", "eV": {"r²SCAN": -1.3, "HSE06": -1.33, "PBEsol": -1.32}, "initial-state_part_in_r²SCAN_eV": -0.46, "final-state_part_in_r²SCAN_eV": -0.84}], "in_r²SCAN": {"bader_charge_without_and_with_the_hole_e": [0.62, -0.53], "species'_gain_of_bader_electrons_with_the_hole": 0.07, "range_of_the_like_atoms'_initial-state_shifts_from_this_one_eV": [-0.01, 0.17], "correction_for_the_hole's_images_already_included_eV": 2.63}}, {"line": "C 1s", "atom": "C4", "which_is": "C in Hf(OiPr)4, bonded to 3 H and C", "atoms_like_it_with_itself": 8, "bond_lengths_ang": {"H": [1.09, 1.09, 1.09], "C": [1.52]}, "height_over_the_clean_face's_outermost_heavy_atom_ang": 6.0, "binding_energy_eV": {"r²SCAN": 289.19, "HSE06": 289.19, "PBEsol": 289.22}, "shifts": [{"from": "free Hf(OiPr)4's C bonded to 3 H and C", "eV": {"r²SCAN": -0.98, "HSE06": -1.0, "PBEsol": -0.98}, "initial-state_part_in_r²SCAN_eV": -0.3, "final-state_part_in_r²SCAN_eV": -0.68}], "in_r²SCAN": {"bader_charge_without_and_with_the_hole_e": [0.03, -1.09], "species'_gain_of_bader_electrons_with_the_hole": 0.07, "range_of_the_like_atoms'_initial-state_shifts_from_this_one_eV": [-0.15, 0.1], "correction_for_the_hole's_images_already_included_eV": 2.88}}, {"line": "N 1s", "atom": "N5", "which_is": "surface N bonded to 2 H and Si, and to Hf of the species", "atoms_like_it_with_itself": 1, "bond_lengths_ang": {"H": [1.02, 1.02], "Si": [1.77], "species Hf": [2.4]}, "hydrogen_bonds": ["donated to N, 2.15 Å from the H"], "height_over_the_clean_face's_outermost_heavy_atom_ang": 0.1, "binding_energy_eV": {"r²SCAN": 402.47, "HSE06": 402.53, "PBEsol": 402.43}, "shifts": [{"from": "the substrate's own line", "eV": {"r²SCAN": 2.05, "HSE06": 2.09, "PBEsol": 1.88}, "initial-state_part_in_r²SCAN_eV": 1.37, "final-state_part_in_r²SCAN_eV": 0.68}], "in_r²SCAN": {"bader_charge_without_and_with_the_hole_e": [-1.64, -1.46], "correction_for_the_hole's_images_already_included_eV": 2.31}}], "agreement_of_the_functionals": {"shifts_whose_sign_they_agree_on": 5, "shifts_whose_sign_they_disagree_on": 0, "their_mean_span": "0.06 eV, or 4% of the shifts' mean size"}, "clean_face's_top_atoms'_binding_energies_in_r²SCAN_eV": ["N bonded to 2 H and Si, 0.0 Å deep: 402.16", "N bonded to H and 2 Si, 1.5 Å deep: 400.95", "N bonded to 3 Si, 1.2 Å deep: 400.59", "N bonded to 3 Si, 2.9 Å deep: 400.64"], "structure": {"about": "In Å, with z along the outward normal. The atoms with lines are numbered, and the rest of the species and the slab's nearest atoms follow.", "cell_ang": [[13.158, 0.0, 0.0], [-6.579, 11.395, 0.0], [0.0, 0.0, 26.0]], "atoms": ["Hf1 0.00 0.00 0.00", "O2 1.73 0.91 -0.30", "C3 0.09 -2.89 1.17", "C4 -0.19 1.90 3.66", "N5 0.29 -0.57 -2.31", "C 0.13 0.46 3.29", "C -0.70 -0.51 4.12", "O -0.08 0.24 1.92", "H 0.09 2.11 4.69", "H -1.27 2.08 3.55", "H 0.33 2.59 3.00", "H 1.20 0.28 3.51", "H -1.76 -0.35 3.93", "H -0.51 -0.36 5.19", "H -0.46 -1.55 3.87", "C -3.49 0.19 0.91", "C -2.95 1.28 0.00", "C -2.86 2.61 0.74", "O -1.68 0.91 -0.51", "H -3.47 -0.78 0.41", "H -4.52 0.40 1.22", "H -2.87 0.11 1.81", "H -3.63 1.40 -0.85", "H -2.51 3.40 0.08", "H -2.17 2.52 1.58", "H -3.84 2.89 1.13", "C -1.31 -3.35 1.54", "C 0.99 -4.06 0.78", "O 0.03 -1.97 0.11", "H -1.80 -3.82 0.68", "H -1.92 -2.49 1.85", "H -1.29 -4.07 2.36", "H 0.54 -2.40 2.04", "H 0.56 -4.60 -0.07", "H 1.97 -3.69 0.48", "H 1.10 -4.76 1.61", "C 3.39 -0.43 0.83", "C 3.01 0.95 0.30", "C 3.06 2.02 1.38", "H 2.70 -0.73 1.63", "H 4.40 -0.43 1.24", "H 3.34 -1.17 0.03", "H 3.73 1.23 -0.49", "H 2.76 2.98 0.97", "H 4.07 2.11 1.79", "H 2.38 1.76 2.19", "H 1.29 -0.71 -2.27", "H -0.09 -1.51 -2.42", "Si -0.11 0.33 -3.79", "H -1.36 2.55 -1.64", "H 4.74 0.32 -2.04", "H -0.97 -4.49 -1.51", "H 2.21 2.66 -1.53", "H -4.44 -1.04 -1.54", "H 2.23 -4.85 -1.53", "H -2.21 3.90 -2.22", "H -2.95 -0.58 -2.13", "H 3.64 3.25 -2.19", "N -1.41 3.29 -2.33", "H -2.18 1.09 -3.12", "N -3.91 -0.78 -2.36", "H 5.58 -1.01 -1.56", "N -1.80 0.49 -3.84", "N 2.67 3.03 -2.35", "N 0.55 1.90 -3.63", "H 1.31 -3.06 -3.18", "H 3.06 0.05 -3.01", "N 0.54 -2.98 -3.85", "H -5.29 0.78 -3.17", "N 0.32 -0.52 -5.24"]}, "run_times": ["the ground state of a slab in VASP, in PBEsol and then r²SCAN and then HSE06, with its answer to a field (204 atoms): 2,339 s on 16 vCPUs (Intel Xeon).", "a core hole of a slab in VASP, in PBEsol and then r²SCAN and then HSE06, 5 runs (204 atoms): 1,035 to 2,084 s each on 16 vCPUs (AMD EPYC, Intel Xeon)."]}